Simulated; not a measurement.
{"formula": "As2Se3", "space_group": "P2_1/c", "property": "a dopant's or impurity's charge states, levels and formation energy", "of": {"defect": "Ti on As's site", "site": ["As", "4e", 0.3747, 0.1973, 0.7645]}, "series": ["Guests on As's site in As2Se3 (P2_1/c)", "Ti on As's site in different crystals"], "results": {"r²SCAN+rVV10": {"method": {"name": "r²SCAN+rVV10 supercell at one k-point, searched from several starting structures in PBEsol, corrected for its size, and set against HSE06's band edges", "program": "VASP 6.6.1 for the supercells and the alignment of the band edges, and our DFT code for the host's permittivities, gap in HSE06 and competing phases, with our own scripts for the search, the relaxations and the size correction", "known_error": "As it's run here, against 45 measured levels of 3d metals on a site (19 in Si or Ge), this method was 0.21 eV off on average, or 17% of the gap (101% at worst), and mostly too high, where guessing mid-gap is 24% off. Any that it didn't find in the gap (8) count as at its edge. That missed our pass mark, since it often mistook the change from one guest to another. As it's run here, 30 levels of 3d metals were 0.19 eV from measured ones on average, or 22% of their mean depth, and mostly too high. Any that it didn't find in the gap (1) count as at its edge. The tests of the method as it's run here weren't blind: the calculation, and our rules for which values count, were refined after results on those cases had been seen, though nothing was fitted to them. With earlier builds and no larger supercell, a blind test passed our mark on 28 levels of Ti to Cu, nearly all in tetrahedral semiconductors, whose depths were 0.18 eV from measured ones on average (21% of the mean depth), though both in gaps of over 3.5 eV were 0.8 eV too high. Formation energies were checked only for 8 interstitial 3d metals in Si, and were 0.43 eV (16%) from measured ones on average, and mostly too low.", "formation_energies": "They are VASP's, and aren't shifted to our DFT code's, since no repeat in that code gave one. Only one of the host's elements is set by our DFT code's formation energy of the host. VASP's PAW files here are lighter, and on 247 binary compounds such files' formation energies differed from our DFT code's by 2% on average, but by up to 0.6 eV an ion in oxides."}, "values": {"stable_charges": null, "transition_levels": null, "formation_energy_with_fermi_level_at_valence_band_top_eV": null, "formation_energy_with_fermi_level_in_mid_gap_eV": null}}, "HSE06": {"method": {"name": "HSE06 supercell at one k-point, with the atoms relaxed from where r²SCAN+rVV10 left them after a search in PBEsol, and corrected for its size", "program": "Our DFT code, after the semilocal runs in VASP 6.6.1, with our own scripts for the search, the relaxations and the size correction", "known_error": "As it's run here, against 45 measured levels of 3d metals on a site (19 in Si or Ge), this method was 0.18 eV off on average, or 16% of the gap (101% at worst), where guessing mid-gap is 24% off. Any that it didn't find in the gap (7) count as at its edge. That missed our pass mark, since it often mistook the change from one guest to another. As it's run here, 30 levels of 3d metals were 0.18 eV from measured ones on average, or 21% of their mean depth. Any that it didn't find in the gap (5) count as at its edge. The tests of the method as it's run here weren't blind: the calculation, and our rules for which values count, were refined after results on those cases had been seen, though nothing was fitted to them."}, "values": {"stable_charges": null, "transition_levels": null}}, "DD-RSH-CAM": {"method": {"name": "DD-RSH-CAM supercell at one k-point, with the atoms relaxed from where r²SCAN+rVV10 left them after a search in PBEsol, and corrected for its size", "program": "Our DFT code, after the semilocal runs in VASP 6.6.1, with our own scripts for the search, the relaxations and the size correction", "known_error": "As it's run here, against 42 measured levels of 3d metals on a site (19 in Si or Ge), this method was 0.23 eV off on average, or 19% of the gap (89% at worst), where guessing mid-gap is 24% off. Any that it didn't find in the gap (7) count as at its edge. That missed our pass mark, since it often mistook the change from one guest to another. It gave no value for 3 more. As it's run here, 27 levels of 3d metals were 0.44 eV from measured ones on average, or 51% of their mean depth. We count that as a miss. Any that it didn't find in the gap (7) count as at its edge. It gave no value for 3 more, which may be the harder ones. The tests of the method as it's run here weren't blind: the calculation, and our rules for which values count, were refined after results on those cases had been seen, though nothing was fitted to them."}, "values": {"stable_charges": null, "transition_levels": null}}}, "explaining_quantities": {"about": "These are for the first supercell, and the charges that came out stable, except those whose energy is only an estimate. Each functional relaxes from the last one's structure, and stops once it's predicted to gain under 8 meV more (16 in r²SCAN, after its first step), so distances may be a few hundredths of an Å off its own minimum, or still the last one's. One k-point can split bonds that should be equal, by as much as 6% for a soft centre in a narrow gap, and so a splitting of that size doesn't show a real distortion. A guest's move off its site may be false too. Orbitals are Kohn–Sham ones at the supercell's one k-point, which misses the band edges, and count from that functional's own valence-band top with no correction for the cell's charge, so they aren't transition levels. The nearest atoms needn't all be bonded.", "host_band_edges_on_r²SCAN+rVV10's_structure_with_the_mean_potentials_aligned": {"r²SCAN+rVV10": {"valence_band_top_eV": 0.0, "conduction_band_bottom_eV": 1.48}, "HSE06": {"valence_band_top_eV": -0.25, "conduction_band_bottom_eV": 1.75}}, "r²SCAN+rVV10": {"moments_and_shares": "within VASP's atomic spheres", "nearest_atoms_of_the_replaced_atom_Å": {"Se": [2.41, 2.42, 2.44]}, "by_charge": {"+1": {"is_settled": false, "nearest_atoms_Å": {"Se": [2.36, 2.43, 2.44, 2.6]}, "guest_off_its_site_Å": 0.49, "largest_move_of_a_host_atom_Å": 0.47, "the_cell's_moment_μB": 0, "highest_filled_orbital": {"eV": -0.19, "percent_on_the_guest": 1}, "lowest_empty_orbital": {"eV": 1.06, "percent_on_the_guest": 71}}, "0": {"is_settled": false, "nearest_atoms_Å": {"Se": [2.42, 2.45, 2.5, 2.58]}, "guest_off_its_site_Å": 0.41, "largest_move_of_a_host_atom_Å": 0.74, "the_cell's_moment_μB": 1, "moment_on_the_guest_μB": 0.78, "highest_filled_orbital": {"eV": 0.83, "percent_on_the_guest": 74}, "lowest_empty_orbital": {"eV": 1.52, "percent_on_the_guest": 28}}, "-2": {"is_settled": false, "nearest_atoms_Å": {"Se": [2.44, 2.47, 2.54, 2.56], "As": [2.76]}, "guest_off_its_site_Å": 0.63, "largest_move_of_a_host_atom_Å": 0.87, "the_cell's_moment_μB": 1, "moment_on_the_guest_μB": 0.7, "highest_filled_orbital": {"eV": 1.11, "percent_on_the_guest": 69}, "lowest_empty_orbital": {"eV": 1.53, "percent_on_the_guest": 2}}, "-3": {"is_settled": false, "nearest_atoms_Å": {"Se": [2.5, 2.59, 2.64, 2.71, 2.79, 2.91], "As": [2.67]}, "guest_off_its_site_Å": 0.8, "largest_move_of_a_host_atom_Å": 1.09, "the_cell's_moment_μB": 0, "highest_filled_orbital": {"eV": 0.83}, "lowest_empty_orbital": {"eV": 1.5, "percent_on_the_guest": 29}}}}, "HSE06": {"moments_and_shares": "Hirshfeld's and Voronoi's, in our DFT code", "nearest_atoms_of_the_replaced_atom_Å": {"Se": [2.4, 2.41, 2.43]}, "by_charge": {"+1": {"is_settled": false, "nearest_atoms_Å": {"Se": [2.34, 2.4, 2.42, 2.58]}, "guest_off_its_site_Å": 0.5, "largest_move_of_a_host_atom_Å": 0.48, "the_cell's_moment_μB": 0, "highest_filled_orbital": {"eV": -0.21, "percent_on_the_guest": 0}, "lowest_empty_orbital": {"eV": 1.69, "percent_on_the_guest": 49}}, "0": {"is_settled": false, "nearest_atoms_Å": {"Se": [2.44, 2.46, 2.5, 2.63]}, "guest_off_its_site_Å": 0.41, "largest_move_of_a_host_atom_Å": 0.67, "the_cell's_moment_μB": 1, "moment_on_the_guest_μB": 0.93, "highest_filled_orbital": {"eV": 0.21, "percent_on_the_guest": 52}, "lowest_empty_orbital": {"eV": 2.13, "percent_on_the_guest": 6}}, "-2": {"is_settled": false, "nearest_atoms_Å": {"Se": [2.44, 2.47, 2.56, 2.59], "As": [2.73]}, "guest_off_its_site_Å": 0.68, "largest_move_of_a_host_atom_Å": 0.93, "the_cell's_moment_μB": 1, "moment_on_the_guest_μB": 0.91, "highest_filled_orbital": {"eV": 0.73, "percent_on_the_guest": 6}, "lowest_empty_orbital": {"eV": 2.12, "percent_on_the_guest": 1}}}}, "DD-RSH-CAM": {"moments_and_shares": "Hirshfeld's and Voronoi's, in our DFT code", "nearest_atoms_of_the_replaced_atom_Å": {"Se": [2.4, 2.41, 2.43]}, "by_charge": {"+1": {"is_settled": false, "nearest_atoms_Å": {"Se": [2.34, 2.4, 2.42, 2.57]}, "guest_off_its_site_Å": 0.51, "largest_move_of_a_host_atom_Å": 0.49, "the_cell's_moment_μB": 0, "highest_filled_orbital": {"eV": -0.21, "percent_on_the_guest": 0}, "lowest_empty_orbital": {"eV": 1.91, "percent_on_the_guest": 41}}, "0": {"is_settled": false, "nearest_atoms_Å": {"Se": [2.45, 2.47, 2.49, 2.63]}, "guest_off_its_site_Å": 0.39, "largest_move_of_a_host_atom_Å": 0.64, "the_cell's_moment_μB": 1, "moment_on_the_guest_μB": 0.96, "highest_filled_orbital": {"eV": -0.14, "percent_on_the_guest": 9}, "lowest_empty_orbital": {"eV": 2.26, "percent_on_the_guest": 3}}, "-2": {"is_settled": false, "nearest_atoms_Å": {"Se": [2.46, 2.48, 2.56, 2.62], "As": [2.75]}, "guest_off_its_site_Å": 0.67, "largest_move_of_a_host_atom_Å": 0.93, "the_cell's_moment_μB": 1, "moment_on_the_guest_μB": 0.96, "highest_filled_orbital": {"eV": 0.74, "percent_on_the_guest": 6}, "lowest_empty_orbital": {"eV": 2.25, "percent_on_the_guest": 0}}}}}, "structure": {"host": {"relaxed_in": "r²SCAN+rVV10", "relaxed_by": "our DFT code", "cell": {"a": 4.322, "b": 9.996, "c": 12.807, "beta": 109.2}, "sites": [["As", "4e", 0.108, 0.1757, 0.4892], ["As", "4e", 0.3747, 0.1973, 0.7645], ["Se", "4e", 0.1281, 0.6193, 0.5974], ["Se", "4e", 0.3178, 0.0911, 0.3468], ["Se", "4e", 0.4401, 0.702, 0.3782]], "starting_structure": "a measured one from the Crystallography Open Database"}, "defect_in_r²SCAN+rVV10": {"supercell_vectors_Å": [[0.0, 9.996, 0.0], [0.104, 0.0, 12.094], [12.967, 0.0, 0.006]], "the_16_nearest_atoms_from_the_guest_by_charge_Å": {"+1, not settled": [["Se", -0.24, 2.11, 1.05], ["Se", 1.7, -0.96, 1.45], ["Se", 1.54, 0.44, -1.84], ["Se", -1.99, -1.08, 1.28], ["Se", -2.41, 0.72, -1.85], ["As", -1.71, 0.93, 2.64], ["As", 0.23, -0.62, -3.59], ["As", 2.53, 1.0, 2.6], ["As", -3.88, -0.28, -0.18], ["Se", -2.13, -3.14, -1.52], ["Se", 2.16, -3.17, -1.47], ["Se", -0.28, -0.2, 4.24], ["Se", 0.18, -4.23, 1.25], ["Se", 0.04, 3.9, -2.11], ["Se", 4.08, 1.8, 0.89], ["As", 4.73, -0.3, -0.1]], "0, not settled": [["Se", -0.48, 2.09, 1.13], ["Se", 1.66, -1.03, 1.49], ["Se", 1.53, 0.54, -1.91], ["Se", -1.99, -1.18, 1.13], ["As", -1.83, 0.75, 2.61], ["Se", -2.69, 0.65, -1.92], ["As", 0.17, -0.62, -3.51], ["As", 2.46, 0.93, 2.59], ["Se", 1.93, -3.23, -1.45], ["As", -4.02, -0.4, -0.21], ["Se", -0.41, -0.35, 4.25], ["Se", -2.42, -3.25, -1.53], ["Se", -0.2, 3.85, -2.13], ["Se", -0.03, -4.28, 1.26], ["Se", 3.99, 1.81, 0.9], ["As", 4.52, -0.31, -0.12]], "-2, not settled": [["Se", -0.02, 2.36, 0.62], ["Se", 1.76, -1.23, 1.22], ["Se", -2.08, -1.21, 0.81], ["Se", 1.36, 0.59, -2.08], ["As", -1.45, 0.59, 2.28], ["As", 2.38, 0.76, 2.35], ["Se", -2.84, 0.55, -2.18], ["As", 0.13, -0.74, -3.62], ["Se", 1.65, -3.21, -1.95], ["Se", -0.45, -0.68, 4.12], ["As", -4.17, -0.47, -0.47], ["Se", 3.95, 1.72, 0.7], ["Se", -0.17, -4.31, 0.96], ["As", 4.41, -0.37, -0.39], ["Se", -0.46, 3.74, -2.44], ["Se", -2.5, -3.31, -1.83]], "-3, not settled": [["Se", 2.03, 0.97, -1.1], ["Se", -0.03, 2.13, 1.47], ["Se", -1.18, -2.27, -0.64], ["As", 0.58, -0.07, -2.6], ["Se", 1.71, -0.94, 1.87], ["Se", -2.26, 1.18, -1.13], ["Se", -1.97, -0.69, 2.02], ["As", -3.74, 0.16, 0.55], ["As", -1.45, 1.36, 3.23], ["Se", 2.45, -3.08, -0.76], ["As", 2.54, 0.98, 3.03], ["As", -0.11, -3.47, -2.47], ["Se", -0.15, 1.97, -3.81], ["As", -3.59, -0.28, -2.76], ["Se", 0.07, 4.34, -1.46], ["Se", 0.32, -4.12, 1.97]]}}}, "notes": {"on all the methods": ["Charges from +1 to −3 were calculated, in a supercell of 60 atoms whose images lie 10.0 Å apart. There, at one mean-value k-point, away from Γ, VASP relaxed 43 defect structures with PBEsol, and then, with r²SCAN+rVV10, the best at each charge that the defect held. A relaxation stops, often at its first step in the second functional, once it is predicted to gain under 4 meV more in the first or 8 meV in the second (16 after its first step), and that gain is counted. One that runs out of steps may have up to 50 meV left. The size correction (after Kumagai and Oba) uses a static permittivity of 7.4 to 14.9 by axis. Each of two sites of As had its own search through the charges. The numbers here are for the site As2, on which the defect costs least in PBEsol at a charge of +1.", "The levels on the other site are only for information, and are from r²SCAN+rVV10's energies, counted from HSE06's valence-band top. On As1 it costs 0.11 eV more in mid-gap, and has (+1/0) at 1.10 eV; (0/−1) at 1.63 eV; (−1/−2) at 1.80 eV.", "Only the nearest neighbours are listed, so longer bonds may be left out.", "An element's sites are numbered in the order in which the structure lists them.", "Every value leaves out spin–orbit coupling, which in r²SCAN+rVV10 hardly changes the host's gap.", "The host was relaxed with its symmetry kept. On a coarser k-mesh that both codes took, VASP's gap with the supercell's PAW files differs from our DFT code's in HSE06 by −0.006 eV (−0.3%), and in DD-RSH-CAM by +0.011 eV (+0.5%).", "DD-RSH-CAM's share of exact exchange comes from the electronic permittivity in r²SCAN, and wasn't made self-consistent. Fitted to the screening in the random-phase approximation on r²SCAN's bands, its inverse range is 1.20 Å⁻¹.", "The search can miss a lower structure. In the quickest 59 settled defects of a random sample, twelve further random starting structures at each charge that they held lowered the least energy at some Fermi level by over 0.1 eV in 8, in r²SCAN's first supercell, and by up to 1.3 eV (26% of that gap). This record's search had no such random structures.", "These energies are the first supercell's alone, at one k-point. ", "To scale any error here, 0.1 eV is 5% of this crystal's gap in HSE06. The tests and other runs of ours that the methods' notes cite mostly used earlier builds of the programs."], "on r²SCAN+rVV10": ["The band edges are HSE06's, by our DFT code, 2.0 eV apart, with the top placed by VASP. Aligned by the mean electrostatic potential, HSE06's valence-band top lies 0.25 eV below r²SCAN+rVV10's, and its conduction-band bottom 0.26 eV above r²SCAN+rVV10's, whose gap is 1.48 eV with the supercell's settings. Unless it is said below, a deep level stays put while those edges move, so its depth changes by that edge's shift.", "The defect's levels aren't settled, since at a charge of −3 a rearrangement reached the far half of the cell. Started from the same rearrangement, the perfect supercell gains nothing that matters in PBEsol, so the rearrangement is the defect's own, and reaches too far for this cell.", "The study goes on without counting those runs of the defect, so none of the numbers below is settled. As the Fermi level rises through the gap, the defect's charge goes from +1 to 0, then −2, then −3. (+1/0) lies 1.05 eV above the valence-band top and 0.95 eV below the conduction-band bottom. (0/−2) lies 1.76 eV above the valence-band top and 0.23 eV below the conduction-band bottom. It takes more than one electron at once, but there the charge −1 lies 0.09 eV higher, so near that a negative U isn't shown. (−2/−3) lies 1.90 eV above the valence-band top and 0.09 eV below the conduction-band bottom. A missing state could only deepen the donor level.", "At a charge of +1, it has 4 Se at 2.36 to 2.60 Å, where As had 3 Se at 2.41 to 2.44 Å, and lies 0.5 Å off the site. At a charge of 0, with one unpaired electron and 78% of the atoms' spin on one Ti, it has 4 Se at 2.42 to 2.58 Å, where As had 3 Se at 2.41 to 2.44 Å, and lies 0.4 Å off the site, and one Se atom has moved 0.7 Å towards the defect's site. At a charge of −2, with one unpaired electron and 73% of the atoms' spin on one Ti, it has 4 Se at 2.44 to 2.56 Å and 1 As at 2.76 Å, where As had 3 Se at 2.41 to 2.44 Å, and lies 0.6 Å off the site, and 2 Se atoms have moved 0.8 to 0.9 Å off their sites. At a charge of −3, it has 6 Se at 2.50 to 2.91 Å and 1 As at 2.67 Å, where As had 3 Se at 2.41 to 2.44 Å, and lies 0.8 Å off the site, and one Se atom has moved 1.1 Å towards the defect's site.", "Formation energy, not settled: 1.79 eV with the Fermi level in mid-gap (0.79 eV at the valence-band top and 1.29 eV at the conduction-band bottom), under the conditions of growth that favour the defect most, with chemical potentials, counted from the elements at 0 K, of −3.47 eV for Ti and 0.00 eV for As, in equilibrium with elemental As and solid TiSe₂ from the Materials Project.", "At a charge of 0 the defect can capture a hole from the valence-band top, which frees 1.05 eV. Its luminescence isn't settled, since its levels aren't, so these numbers are only for information. The atoms then move, by 5.9 amu^½ Å in mass-weighted distance, and give 0.20 eV to phonons, so the emission peaks at 0.86 eV. Of that relaxation, 0.04 eV is the correction for the cell's size, mostly for the ions' polarisation beyond it. The motion and its forces are only those within the cell. By the forces that set off that motion, the phonons' mean energy is 21 meV, and so the Huang–Rhys factor is 9.2. That makes the band 0.15 eV wide at half its height in the cold, and 0.24 eV at 300 K. The two states' parabolas cross 0.94 eV up, which is the classical barrier to capture without light. Any error in HSE06's gap passes into these energies.", "At a charge of −3 at least one starting structure didn't settle, or moved atoms too far out for this cell, and is left out. Where Ti has a partly filled d or f shell, its levels are less sure, since r²SCAN misplaces such a shell. That near the conduction-band bottom, and at so high a charge, (0/−2) and (−2/−3) may not lie in the gap at all, given the error of the correction for the cell's size.", "These further numbers aren't settled. Another state at a charge of −3 isn't counted, since a rearrangement reached the far half of the cell. If it is counted, then by r²SCAN+rVV10's own states, at +1, 0, −1, −2 and −3, (0/−3) lies 0.26 eV below the conduction-band bottom.", "The chemical potentials rest on energies at 0 K in r²SCAN+rVV10, by our DFT code, of the elements, the host and any competing phases, each relaxed within its symmetry and searched for lower magnetic states in small cells. Those phases were picked from lists of known and predicted crystals by earlier calculations and learned potentials' estimates, so one may have been missed. Unmeasured cells that seem to be only the host with a little of the guest weren't counted."], "on HSE06": ["The defect's levels aren't settled, since at a charge of −3 a rearrangement reached the far half of the cell. Started from the same rearrangement, the perfect supercell gains nothing that matters in PBEsol, so the rearrangement is the defect's own, and reaches too far for this cell. The study goes on without counting those runs of the defect, so none of the numbers below is settled.", "Our DFT code then relaxed the perfect cell and eight of the defect's structures in HSE06, on the same lattice but without dispersion forces. The perfect cell's atoms moved by up to 0.03 Å, which gained 0.11 eV, and the defect's structures were given the same moves beforehand. The valence-band top and the gap of 2.04 eV are HSE06's by our DFT code for the crystal's own cell, whose atoms were relaxed likewise, but on a k-mesh and with its symmetry kept. That widened the gap by 0.04 eV.", "At each structure's end our DFT code searched for a lower electronic state, with the net spin free. The atoms were held in that search, so it can miss a state that is lower only once they have moved. At a charge of −1 the state that counts is that search's, with opposed moments and no net spin, and lies 0.24 eV below the state with no net spin from which the search began, which is part of its gain on relaxing.", "As the Fermi level rises through the gap, the defect's charge goes from +1 to 0, then −2. (+1/0) lies 0.80 eV above the valence-band top and 1.23 eV below the conduction-band bottom. (0/−2) lies 1.89 eV above the valence-band top and 0.14 eV below the conduction-band bottom. It takes more than one electron at once (negative U), and there the charge −1 lies 0.16 eV higher.", "Counting from the valence-band top, the study from r²SCAN+rVV10's energies, in HSE06's gap of 2.00 eV on r²SCAN's structure, has (+1/0) at 1.05 eV; (0/−2) at 1.76 eV; (−2/−3) at 1.90 eV.", "At a charge of +1, it has 4 Se at 2.34 to 2.58 Å, where As had 3 Se at 2.40 to 2.43 Å, and lies 0.5 Å off the site. At a charge of 0, with one unpaired electron and 89% of the atoms' spin on one Ti, it has 4 Se at 2.44 to 2.63 Å, where As had 3 Se at 2.40 to 2.43 Å, and lies 0.4 Å off the site. At a charge of −2, with one unpaired electron and 86% of the atoms' spin on one Ti, it has 4 Se at 2.44 to 2.59 Å and 1 As at 2.73 Å, where As had 3 Se at 2.40 to 2.43 Å, and lies 0.7 Å off the site, and 2 Se atoms have moved 0.7 to 0.9 Å off their sites.", "The defect's own relaxation in HSE06 gained 0.01 eV at +1, 0.04 eV at 0, 0.30 eV at −1, 0.07 eV at −2 and 0.05 eV at −3.", "At a charge of +1 the defect can capture an electron from the conduction-band bottom, which frees 1.23 eV. Its luminescence isn't settled, since its levels aren't, so these numbers are only for information. The atoms then move, by 5.5 amu^½ Å in mass-weighted distance, and give 0.23 eV to phonons, so the emission peaks at 1.00 eV. Of that relaxation, 0.04 eV is the correction for the cell's size, mostly for the ions' polarisation beyond it. The motion and its forces are only those within the cell. By the forces that set off that motion, the phonons' mean energy is 27 meV, and so the Huang–Rhys factor is 8.5. That makes the band 0.19 eV wide at half its height in the cold, and 0.27 eV at 300 K. The two states' parabolas cross 1.1 eV up, which is the classical barrier to capture without light. Any error in HSE06's gap passes into these energies.", "At a charge of −3 at least one starting structure didn't settle, or moved atoms too far out for this cell, and is left out. Where Ti has a partly filled d or f shell, its levels are less sure, since its starting structures and spins come from semilocal functionals, and a hybrid too can misplace such a shell. That near the conduction-band bottom, and at so high a charge, (0/−2) may not lie in the gap at all, given the error of the correction for the cell's size.", "These further numbers aren't settled. Another state at a charge of −3 isn't counted, since a rearrangement reached the far half of the cell before the hybrid's own relaxation. If it is counted, then by HSE06's own states, at +1, 0, −1, −2 and −3, the uncounted state at a charge of −3 misses being stable by 0.02 eV."], "on DD-RSH-CAM": ["The defect's levels aren't settled, since at a charge of −3 a rearrangement reached the far half of the cell. Started from the same rearrangement, the perfect supercell gains nothing that matters in PBEsol, so the rearrangement is the defect's own, and reaches too far for this cell. The study goes on without counting those runs of the defect, so none of the numbers below is settled.", "Our DFT code then relaxed the perfect cell and eight of the defect's structures in DD-RSH-CAM, on the same lattice but without dispersion forces. The perfect cell's atoms moved by up to 0.03 Å, which gained 0.12 eV, and the defect's structures were given the same moves beforehand. The valence-band top and the gap of 2.16 eV are DD-RSH-CAM's by our DFT code for the crystal's own cell, whose atoms were relaxed likewise, but on a k-mesh and with its symmetry kept. That widened the gap by 0.04 eV. DD-RSH-CAM's share of exact exchange falls from 100% at short range to 11% at long range, which is the inverse of the crystal's electronic permittivity, and is half way between at 0.4 Å.", "At each structure's end our DFT code searched for a lower electronic state, with the net spin free. The atoms were held in that search, so it can miss a state that is lower only once they have moved. At a charge of −1 the state that counts is that search's, with opposed moments and no net spin, and lies 0.50 eV below the state with no net spin from which the search began, which is part of its gain on relaxing.", "As the Fermi level rises through the gap, the defect's charge goes from +1 to 0, then −2. (+1/0) lies 0.60 eV above the valence-band top and 1.56 eV below the conduction-band bottom. (0/−2) lies 1.98 eV above the valence-band top and 0.18 eV below the conduction-band bottom. It takes more than one electron at once (negative U), and there the charge −1 lies 0.16 eV higher.", "Counting from the valence-band top, the study from r²SCAN+rVV10's energies, in HSE06's gap of 2.0 eV, has (+1/0) at 1.05 eV; (0/−2) at 1.76 eV; (−2/−3) at 1.90 eV. That puts (+1/0) 0.95 eV, (0/−2) 0.23 eV and (−2/−3) 0.09 eV below HSE06's conduction-band bottom.", "At a charge of +1, it has 4 Se at 2.34 to 2.57 Å, where As had 3 Se at 2.39 to 2.43 Å, and lies 0.5 Å off the site. At a charge of 0, with one unpaired electron and 91% of the atoms' spin on one Ti, it has 4 Se at 2.45 to 2.63 Å, where As had 3 Se at 2.39 to 2.43 Å, and lies 0.4 Å off the site. At a charge of −2, with one unpaired electron and 90% of the atoms' spin on one Ti, it has 4 Se at 2.46 to 2.62 Å and 1 As at 2.75 Å, where As had 3 Se at 2.39 to 2.43 Å, and lies 0.7 Å off the site, and 2 Se atoms have moved 0.7 to 0.9 Å off their sites.", "The defect's own relaxation in DD-RSH-CAM gained 0.01 eV at +1, 0.06 eV at 0, 0.56 eV at −1, 0.09 eV at −2 and 0.12 eV at −3.", "At a charge of +1 the defect can capture an electron from the conduction-band bottom, which frees 1.56 eV. Its luminescence isn't settled, since its levels aren't, so these numbers are only for information. The atoms then move, by 5.3 amu^½ Å in mass-weighted distance, and give 0.29 eV to phonons, so the emission peaks at 1.27 eV. Of that relaxation, 0.04 eV is the correction for the cell's size, mostly for the ions' polarisation beyond it. The motion and its forces are only those within the cell. By the forces that set off that motion, the phonons' mean energy is 28 meV, and so the Huang–Rhys factor is 10. That makes the band 0.21 eV wide at half its height in the cold, and 0.30 eV at 300 K. The two states' parabolas cross 1.4 eV up, which is the classical barrier to capture without light. Any error in DD-RSH-CAM's gap passes into these energies.", "At a charge of −3 at least one starting structure didn't settle, or moved atoms too far out for this cell, and is left out. Where Ti has a partly filled d or f shell, its levels are less sure, since its starting structures and spins come from semilocal functionals, and a hybrid too can misplace such a shell. That near the conduction-band bottom, and at so high a charge, (0/−2) may not lie in the gap at all, given the error of the correction for the cell's size.", "These further numbers aren't settled. Another state at a charge of −3 isn't counted, since a rearrangement reached the far half of the cell before the hybrid's own relaxation. If it is counted, then by DD-RSH-CAM's own states, at +1, 0, −1, −2 and −3, the uncounted state at a charge of −3 misses being stable by 0.17 eV."]}, "run_times": ["HSE06 single point, with a search for lower states, in our DFT code, 2 runs (60 atoms): 424 to 1,405 s each on 8 vCPUs (Intel Xeon).", "HSE06 relaxation, with a search for lower states, in our DFT code, 9 runs (60 atoms): 377 to 3,160 s each on 8 vCPUs (AMD EPYC, Intel Xeon).", "HSE06 band edges of the host in our DFT code, 2 runs (20 atoms): 47 to 55 s each on 16 vCPUs (AMD EPYC, Intel Xeon).", "HSE06 relaxation of the host's own cell in our DFT code (20 atoms): 133 s on 8 vCPUs (Intel Xeon).", "DD-RSH-CAM single point, with a search for lower states, in our DFT code, 2 runs (60 atoms): 515 to 866 s each on 8 vCPUs (AMD EPYC).", "DD-RSH-CAM relaxation, with a search for lower states, in our DFT code, 9 runs (60 atoms): 842 to 5,898 s each on 8 vCPUs (AMD EPYC, Intel Xeon).", "DD-RSH-CAM band edges of the host in our DFT code, 2 runs (20 atoms): 36 to 51 s each on 16 vCPUs (AMD EPYC).", "DD-RSH-CAM relaxation of the host's own cell in our DFT code (20 atoms): 84 s on 8 vCPUs (AMD EPYC)."]}